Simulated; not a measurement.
{"formula": "LaCuHf2N4", "space_group": "Cmcm", "property": "relaxed structure and formation energy", "method": {"name": "r²SCAN", "program": "dft", "known_error": "On compounds other than oxides and halides in our tests, it missed measured formation enthalpies by 0.06 eV per atom and volumes by 1.6% on average. Its competing phases and elements may have used any of our builds. Put on one zero, their energies agreed within 0.13 meV per atom in nine of ten, but about one magnetic run in fifty ended in another state."}, "notes": ["A learned potential took the relaxation's first steps, and DFT finished it. No distortion of lower symmetry was looked for, except any that an order of spins or orbitals brings, so the crystal may be unstable against one.", "The values with spin–orbit coupling rest on a further run, with no atom moved. All the others leave it out.", "The hull is built from a list of measured and predicted phases of these elements, in the same method. Most of those were relaxed by a learned potential and then loosely by DFT, which in a few left the potential's cell as it was.", "In our tests the cohesive energies of 22 transition metals missed by 0.4 eV per atom on average, and a compound carries its elements' errors in proportion.", "A label such as N1 counts that element's sites, in the structure's order.", "Our list of phases has no other structure of this formula, so none was compared."], "caution": "Some of these results are doubtful; see the notes after them.", "values": {"formation_energy_eV_per_atom": -1.512, "energy_above_hull_meV_per_atom": 38, "cohesive_energy_eV_per_atom": 6.48, "band_gap_eV": 0.43, "gap_is_direct": false, "least_direct_gap_eV": 0.5, "density_g_per_cm3": 10.08, "volume_Å3_per_atom": 12.67, "magnetic_order": "none", "formation_energy_with_spin_orbit_eV_per_atom": -1.509, "band_gap_with_spin_orbit_eV": 0.43, "least_direct_gap_with_spin_orbit_eV": 0.5, "dimensions_of_bonding": 3, "is_polar": false, "nearest_neighbours_Å": {"Cu–N": 1.96, "Hf–N": 2.12, "La–N": 2.42}, "neighbours": {"La": "8 N (2 at 2.42, 4 at 2.74 and 2 at 3.02 Å, the nearest two 86° apart), 3 Cu (1 at 2.91 and 2 at 3.06 Å), 2 La at 3.30 Å and 10 Hf (2 at 3.61, 4 at 3.77 and 4 at 3.82 Å)", "Cu": "4 N (2 at 1.96 and 2 at 2.01 Å), 4 Hf at 2.75 Å and 3 La (1 at 2.91 and 2 at 3.06 Å) [CuN₄ tetrahedron]", "Hf": "6 N at 2.12 to 2.33 Å, 2 Cu at 2.75 Å, 5 Hf (1 at 3.20, 2 at 3.27 and 2 at 3.30 Å) and 5 La (1 at 3.61, 2 at 3.77 and 2 at 3.82 Å) [HfN₆ octahedron, uneven bonds, angles 83 to 96°]", "N1": "4 Hf at 2.30 Å and 2 La at 3.02 Å", "N2": "2 Cu at 2.01 Å (111° apart), 2 Hf at 2.33 Å and 2 La at 2.42 Å", "N3": "1 Cu at 1.96 Å, 3 Hf (1 at 2.12 and 2 at 2.24 Å) and 2 La at 2.74 Å"}, "shortest_distances_of_other_pairs_Å": {"Cu–Cu": 3.3}, "lowest_mixture_of_other_formulas": [{"formula": "LaHf3N5", "space_group": "Cmcm", "share_of_atoms": 0.75, "formation_energy_eV_per_atom": -1.892, "structure_is_from": "our own calculations"}, {"formula": "LaN2", "space_group": "C2/c", "share_of_atoms": 0.125, "formation_energy_eV_per_atom": -1.047, "structure_is_from": "OQMD"}, {"formula": "Cu", "share_of_atoms": 0.125}], "energy_above_that_mixture_meV_per_atom": 38}, "structure": {"cell": {"a": 3.302, "b": 10.955, "c": 11.208}, "sites": [["La", "4c", 0, 0.1028, 0.25], ["Cu", "4c", 0, 0.8375, 0.25], ["Hf", "8f", 0, 0.3657, 0.0556], ["N", "4a", 0, 0, 0], ["N", "4c", 0, 0.4417, 0.25], ["N", "8f", 0, 0.2634, 0.6051]], "relaxed_in": "r²SCAN", "before_relaxation": {"source": "a calculated one from the Alexandria database", "space_group": "Cmcm", "cell": {"a": 3.31, "b": 10.981, "c": 11.243}, "sites": [["La", "4c", 0, 0.1035, 0.25], ["Cu", "4c", 0, 0.8382, 0.25], ["Hf", "8f", 0, 0.3658, 0.0552], ["N", "4a", 0, 0, 0], ["N", "4c", 0, 0.4434, 0.25], ["N", "8f", 0, 0.2635, 0.605]]}}, "notes_on_the_results": {"notes": ["With a gap as narrow as this crystal's, r²SCAN can put the wrong valley lowest, as it does in Ge.", "Through its 8 N, La shares faces with 2 La, edges with 3 Cu and 10 Hf, and corners with 2 La, 2 Cu and 4 Hf. Through its 4 N, Cu shares edges with 3 La and 4 Hf, and corners with 2 La, 2 Cu (Cu–N–Cu 111°) and 2 Hf. Through its 6 N, Hf shares edges with 5 La, 2 Cu and 5 Hf, and corners with 2 La, 1 Cu and 3 Hf (Hf–N–Hf 138 to 180°).", "The formation energy is relative to double hcp La, fcc Cu, hcp Hf and N₂ molecules.", "No moments survive from a start with parallel spins.", "The band gap is indirect, from Γ to a point near k = (0, 0.67, 0). The least direct gap lies at a point near k = (0, 0.75, 0). Here k is in the reciprocal axes of the conventional cell.", "In r²SCAN, a gap as narrow as this crystal's is often half the real one, or less."]}, "run_times": {"relaxation_and_ground_state": ["The learned potential PET-MAD, first guess at the structure, which DFT may not use (16 atoms): 8 s on 4 vCPUs (AMD EPYC).", "r²SCAN single point, 3 runs (16 atoms): from 13 s (80 k-points) to 25 s (192 k-points) on 4 vCPUs (AMD EPYC), summing to 59 s.", "r²SCAN relaxation (16 atoms, 96 k-points, 6 steps): 11 s on 16 vCPUs (AMD EPYC).", "r²SCAN single point with band energies (16 atoms, 180 k-points, bands at 124 k-points): 8 s on 16 vCPUs (AMD EPYC).", "r²SCAN single point with band energies (16 atoms, 180 k-points, bands at 16 k-points): 30 s on 4 vCPUs (AMD EPYC).", "r²SCAN+SOC single point with band energies (16 atoms, 80 k-points, bands at 12 k-points): 19 s on 16 vCPUs (AMD EPYC).", "Together these used 17 vCPU-minutes."]}}